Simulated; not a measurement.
{"material": "amorphous Sr₀.₉Ga₀.₁O₁.₀₅ on GaN", "family": "amorphous insulators on GaN and silicon carbide", "design": {"channel": "GaN", "host": "Sr", "guest": "Ga", "share": 0.1, "nitrogen": 0}, "what": "one periodic stack of amorphous Sr₀.₉Ga₀.₁O₁.₀₅ and GaN(0001), with two interfaces", "formula": "Ga126Sr49H18N120O67", "method": "Quenched from the melt with the learned potential PET-MAD, and partly relaxed in r²SCAN with the channel's inner planes held. The barriers use this stack's line-up, HSE06 edges for the channel, and dielectric-dependent PBE0 edges for the vibrating glass. The channel is two mirrored halves, whose backs are capped with hydrogen and face each other across a gap.", "check_against_measurements": {"summary": "Barriers for holes were compared with 18 photoemission values from three groups, mostly of simple oxides on GaN. A change of insulator within one group's values was 0.63 eV off, against 1.03 eV for predicting no change, but among the metal oxides alone it was hardly better than predicting no change. Barriers for electrons failed the same check (1.6 eV off, no better than no change), and oxynitrides, the interface's own dipole and the other properties are unchecked.", "properties": {"barrier for holes": {"bar": "missed, with an error in a change of 0.63 eV, where 0.5 was allowed and predicting no change gives 1.03", "least_change_taken_as_resolved": "0.65 eV"}}, "failed": {"barrier for electrons": "an error in a change of 1.63 eV, against a bar of 0.50 and 1.60 for predicting no change"}}, "known_limit": "Against 12 measured cases on GaN and SiC, ten of this method's conduction edges were within about 0.8 eV, as often high as low. MgO's was about 3 eV too low, and that of an oxide of Al and Ti 1.5 eV too high. So a change in the barrier for electrons between insulators was no better than predicting none.", "caveats": ["By our own rule, a cell is partly crystallised if its cations' strongest Bragg peak is over half a perfect crystal's. Glassy ones have 0.15 to 0.4 of it, and some lie between.", "The hybrid's gaps of these glasses can miss those of real films by about 2 eV either way. Silica's is 9.9 eV against a measured 8.9 (Afanas'ev and Stesmans, 2000), and MgO's barriers on GaN are 2.3 eV for holes and 0.1 for electrons, against a measured 1.2 and 2.8 (Supardan and colleagues, 2019)."], "quench_ps": 13.8, "partly_crystallised": false, "strongest_bragg_peak_of_the_cations": 0.338, "barriers_ev": {"electrons": 1.159, "holes": 0.216}, "r2scan_gap_at_one_k_point_ev": 1.618, "largest_force_left_ev_angstrom": 0.135, "structure_from_learned_potential": {"lattice_angstrom": [[9.567, 5.524, 0.0], [-9.567, 5.524, 0.0], [0.0, 0.0, 53.165]], "sites_fractional": [["Ga", 0.0141, 0.5059, 0.5312], ["Ga", 0.1735, 0.8536, 0.5246], ["Ga", 0.0065, 0.0001, 0.519], ["Ga", 0.1617, 0.3219, 0.5291], ["Ga", 0.3432, 0.6761, 0.5296], ["Ga", 0.3158, 0.1434, 0.5245], ["Ga", 0.4898, 0.488, 0.5332], ["Ga", 0.6802, 0.8307, 0.5288], ["Ga", 0.5054, 0.0041, 0.5301], ["Ga", 0.6716, 0.3349, 0.53], ["Ga", 0.8291, 0.6592, 0.5202], ["Ga", 0.8342, 0.1613, 0.5305], ["N", 0.1733, 0.6786, 0.5173], ["N", 0.3462, 0.999, 0.5123], ["N", 0.1682, 0.1679, 0.5122], ["N", 0.3304, 0.4984, 0.5181], ["N", 0.5144, 0.8388, 0.5171], ["N", 0.4921, 0.3228, 0.5184], ["N", 0.6583, 0.6532, 0.5161], ["N", 0.838, 0.9996, 0.5148], ["N", 0.672, 0.1691, 0.517], ["N", 0.8413, 0.4983, 0.5162], ["N", 0.9956, 0.8271, 0.5135], ["N", 1.0, 0.3326, 0.5172], ["Ga", 0.1677, 0.667, 0.4798], ["Ga", 0.3364, 0.0004, 0.4771], ["Ga", 0.169, 0.1699, 0.4765], ["Ga", 0.3333, 0.4999, 0.4805], ["Ga", 0.5012, 0.8348, 0.48], ["Ga", 0.5, 0.3333, 0.4804], ["Ga", 0.6622, 0.6647, 0.4787], ["Ga", 0.8309, 0.0007, 0.4781], ["Ga", 0.6668, 0.1664, 0.4801], ["Ga", 0.8346, 0.4963, 0.4787], ["Ga", 0.0005, 0.832, 0.4763], ["Ga", 0.9996, 0.3327, 0.4802], ["N", 0.0, 0.5, 0.4669], ["N", 0.1667, 0.8333, 0.4669], ["N", 0.0, 0.0, 0.4669], ["N", 0.1667, 0.3333, 0.4669], ["N", 0.3333, 0.6667, 0.4669], ["N", 0.3333, 0.1667, 0.4669], ["N", 0.5, 0.5, 0.4669], ["N", 0.6667, 0.8333, 0.4669], ["N", 0.5, 0.0, 0.4669], ["N", 0.6667, 0.3333, 0.4669], ["N", 0.8333, 0.6667, 0.4669], ["N", 0.8333, 0.1667, 0.4669], ["Ga", 0.0, 0.5, 0.43], ["Ga", 0.1667, 0.8333, 0.43], ["Ga", 0.0, 0.0, 0.43], ["Ga", 0.1667, 0.3333, 0.43], ["Ga", 0.3333, 0.6667, 0.43], ["Ga", 0.3333, 0.1667, 0.43], ["Ga", 0.5, 0.5, 0.43], ["Ga", 0.6667, 0.8333, 0.43], ["Ga", 0.5, 0.0, 0.43], ["Ga", 0.6667, 0.3333, 0.43], ["Ga", 0.8333, 0.6667, 0.43], ["Ga", 0.8333, 0.1667, 0.43], ["N", 0.1667, 0.6667, 0.418], ["N", 0.3333, 1.0, 0.418], ["N", 0.1667, 0.1667, 0.418], ["N", 0.3333, 0.5, 0.418], ["N", 0.5, 0.8333, 0.418], ["N", 0.5, 0.3333, 0.418], ["N", 0.6667, 0.6667, 0.418], ["N", 0.8333, 1.0, 0.418], ["N", 0.6667, 0.1667, 0.418], ["N", 0.8333, 0.5, 0.418], ["N", 0.0, 0.8333, 0.418], ["N", 1.0, 0.3333, 0.418], ["Ga", 0.1667, 0.6667, 0.3812], ["Ga", 0.3333, 1.0, 0.3812], ["Ga", 0.1667, 0.1667, 0.3812], ["Ga", 0.3333, 0.5, 0.3812], ["Ga", 0.5, 0.8333, 0.3812], ["Ga", 0.5, 0.3333, 0.3812], ["Ga", 0.6667, 0.6667, 0.3812], ["Ga", 0.8333, 1.0, 0.3812], ["Ga", 0.6667, 0.1667, 0.3812], ["Ga", 0.8333, 0.5, 0.3812], ["Ga", 0.0, 0.8333, 0.3812], ["Ga", 1.0, 0.3333, 0.3812], ["N", 0.0, 0.5, 0.3692], ["N", 0.1667, 0.8333, 0.3692], ["N", 0.0, 0.0, 0.3692], ["N", 0.1667, 0.3333, 0.3692], ["N", 0.3333, 0.6667, 0.3692], ["N", 0.3333, 0.1667, 0.3692], ["N", 0.5, 0.5, 0.3692], ["N", 0.6667, 0.8333, 0.3692], ["N", 0.5, 0.0, 0.3692], ["N", 0.6667, 0.3333, 0.3692], ["N", 0.8333, 0.6667, 0.3692], ["N", 0.8333, 0.1667, 0.3692], ["Ga", 0.0, 0.5, 0.3323], ["Ga", 0.1667, 0.8333, 0.3323], ["Ga", 0.0, 0.0, 0.3323], ["Ga", 0.1667, 0.3333, 0.3323], ["Ga", 0.3333, 0.6667, 0.3323], ["Ga", 0.3333, 0.1667, 0.3323], ["Ga", 0.5, 0.5, 0.3323], ["Ga", 0.6667, 0.8333, 0.3323], ["Ga", 0.5, 0.0, 0.3323], ["Ga", 0.6667, 0.3333, 0.3323], ["Ga", 0.8333, 0.6667, 0.3323], ["Ga", 0.8333, 0.1667, 0.3323], ["N", 0.1667, 0.6667, 0.3203], ["N", 0.3333, 1.0, 0.3203], ["N", 0.1667, 0.1667, 0.3203], ["N", 0.3333, 0.5, 0.3203], ["N", 0.5, 0.8333, 0.3203], ["N", 0.5, 0.3333, 0.3203], ["N", 0.6667, 0.6667, 0.3203], ["N", 0.8333, 1.0, 0.3203], ["N", 0.6667, 0.1667, 0.3203], ["N", 0.8333, 0.5, 0.3203], ["N", 0.0, 0.8333, 0.3203], ["N", 1.0, 0.3333, 0.3203], ["H", 0.3333, 1.0, 0.3011], ["H", 0.1667, 0.1667, 0.3011], ["H", 0.3333, 0.5, 0.3011], ["H", 0.5, 0.8333, 0.3011], ["H", 0.6667, 0.6667, 0.3011], ["H", 0.6667, 0.1667, 0.3011], ["H", 0.8333, 0.5, 0.3011], ["H", 0.0, 0.8333, 0.3011], ["H", 1.0, 0.3333, 0.3011], ["Ga", 0.008, 0.4831, 0.9972], ["Ga", 0.1611, 0.8333, 0.0069], ["Ga", 0.9995, 0.0076, 0.9973], ["Ga", 0.1736, 0.335, 0.0092], ["Ga", 0.3093, 0.6457, 0.0002], ["Ga", 0.3383, 0.1695, 0.9957], ["Ga", 0.5008, 0.5053, 0.9989], ["Ga", 0.6651, 0.8323, 0.9945], ["Ga", 0.4892, 0.9849, 0.9968], ["Ga", 0.679, 0.3311, 0.003], ["Ga", 0.8323, 0.6599, 0.9966], ["Ga", 0.8374, 0.1808, 0.0014], ["N", 0.1571, 0.6656, 0.0134], ["N", 0.3319, 0.0014, 0.0109], ["N", 0.1733, 0.166, 0.0117], ["N", 0.3377, 0.5014, 0.0148], ["N", 0.489, 0.8185, 0.0094], ["N", 0.507, 0.3348, 0.0098], ["N", 0.6712, 0.6699, 0.0102], ["N", 0.83, 0.0044, 0.01], ["N", 0.6558, 0.1537, 0.012], ["N", 0.8429, 0.5004, 0.0114], ["N", 0.9939, 0.8359, 0.0107], ["N", 0.007, 0.3311, 0.0154], ["Ga", 0.1657, 0.6649, 0.0498], ["Ga", 0.336, 0.0025, 0.0486], ["Ga", 0.1673, 0.1633, 0.0491], ["Ga", 0.3365, 0.5027, 0.0507], ["Ga", 0.4997, 0.8313, 0.0471], ["Ga", 0.5003, 0.3339, 0.0479], ["Ga", 0.6678, 0.6683, 0.0473], ["Ga", 0.8318, 0.9995, 0.0474], ["Ga", 0.6646, 0.164, 0.049], ["Ga", 0.8358, 0.5019, 0.0483], ["Ga", 0.9962, 0.833, 0.0487], ["Ga", 0.9989, 0.3336, 0.051], ["N", 0.0, 0.5, 0.0609], ["N", 0.1667, 0.8333, 0.0609], ["N", 0.0, 0.0, 0.0609], ["N", 0.1667, 0.3333, 0.0609], ["N", 0.3333, 0.6667, 0.0609], ["N", 0.3333, 0.1667, 0.0609], ["N", 0.5, 0.5, 0.0609], ["N", 0.6667, 0.8333, 0.0609], ["N", 0.5, 0.0, 0.0609], ["N", 0.6667, 0.3333, 0.0609], ["N", 0.8333, 0.6667, 0.0609], ["N", 0.8333, 0.1667, 0.0609], ["Ga", 0.0, 0.5, 0.0977], ["Ga", 0.1667, 0.8333, 0.0977], ["Ga", 0.0, 0.0, 0.0977], ["Ga", 0.1667, 0.3333, 0.0977], ["Ga", 0.3333, 0.6667, 0.0977], ["Ga", 0.3333, 0.1667, 0.0977], ["Ga", 0.5, 0.5, 0.0977], ["Ga", 0.6667, 0.8333, 0.0977], ["Ga", 0.5, 0.0, 0.0977], ["Ga", 0.6667, 0.3333, 0.0977], ["Ga", 0.8333, 0.6667, 0.0977], ["Ga", 0.8333, 0.1667, 0.0977], ["N", 0.1667, 0.6667, 0.1097], ["N", 0.3333, 1.0, 0.1097], ["N", 0.1667, 0.1667, 0.1097], ["N", 0.3333, 0.5, 0.1097], ["N", 0.5, 0.8333, 0.1097], ["N", 0.5, 0.3333, 0.1097], ["N", 0.6667, 0.6667, 0.1097], ["N", 0.8333, 1.0, 0.1097], ["N", 0.6667, 0.1667, 0.1097], ["N", 0.8333, 0.5, 0.1097], ["N", 0.0, 0.8333, 0.1097], ["N", 1.0, 0.3333, 0.1097], ["Ga", 0.1667, 0.6667, 0.1466], ["Ga", 0.3333, 1.0, 0.1466], ["Ga", 0.1667, 0.1667, 0.1466], ["Ga", 0.3333, 0.5, 0.1466], ["Ga", 0.5, 0.8333, 0.1466], ["Ga", 0.5, 0.3333, 0.1466], ["Ga", 0.6667, 0.6667, 0.1466], ["Ga", 0.8333, 1.0, 0.1466], ["Ga", 0.6667, 0.1667, 0.1466], ["Ga", 0.8333, 0.5, 0.1466], ["Ga", 0.0, 0.8333, 0.1466], ["Ga", 1.0, 0.3333, 0.1466], ["N", 0.0, 0.5, 0.1586], ["N", 0.1667, 0.8333, 0.1586], ["N", 0.0, 0.0, 0.1586], ["N", 0.1667, 0.3333, 0.1586], ["N", 0.3333, 0.6667, 0.1586], ["N", 0.3333, 0.1667, 0.1586], ["N", 0.5, 0.5, 0.1586], ["N", 0.6667, 0.8333, 0.1586], ["N", 0.5, 0.0, 0.1586], ["N", 0.6667, 0.3333, 0.1586], ["N", 0.8333, 0.6667, 0.1586], ["N", 0.8333, 0.1667, 0.1586], ["Ga", 0.0, 0.5, 0.1954], ["Ga", 0.1667, 0.8333, 0.1954], ["Ga", 0.0, 0.0, 0.1954], ["Ga", 0.1667, 0.3333, 0.1954], ["Ga", 0.3333, 0.6667, 0.1954], ["Ga", 0.3333, 0.1667, 0.1954], ["Ga", 0.5, 0.5, 0.1954], ["Ga", 0.6667, 0.8333, 0.1954], ["Ga", 0.5, 0.0, 0.1954], ["Ga", 0.6667, 0.3333, 0.1954], ["Ga", 0.8333, 0.6667, 0.1954], ["Ga", 0.8333, 0.1667, 0.1954], ["N", 0.1667, 0.6667, 0.2074], ["N", 0.3333, 1.0, 0.2074], ["N", 0.1667, 0.1667, 0.2074], ["N", 0.3333, 0.5, 0.2074], ["N", 0.5, 0.8333, 0.2074], ["N", 0.5, 0.3333, 0.2074], ["N", 0.6667, 0.6667, 0.2074], ["N", 0.8333, 1.0, 0.2074], ["N", 0.6667, 0.1667, 0.2074], ["N", 0.8333, 0.5, 0.2074], ["N", 0.0, 0.8333, 0.2074], ["N", 1.0, 0.3333, 0.2074], ["H", 0.3333, 1.0, 0.2266], ["H", 0.1667, 0.1667, 0.2266], ["H", 0.3333, 0.5, 0.2266], ["H", 0.5, 0.8333, 0.2266], ["H", 0.6667, 0.6667, 0.2266], ["H", 0.6667, 0.1667, 0.2266], ["H", 0.8333, 0.5, 0.2266], ["H", 0.0, 0.8333, 0.2266], ["H", 1.0, 0.3333, 0.2266], ["Sr", 0.4507, 0.8816, 0.8758], ["Sr", 0.4568, 0.485, 0.8729], ["O", 0.6082, 0.7019, 0.6184], ["Sr", 0.9859, 0.0211, 0.5772], ["Ga", 0.1217, 0.7077, 0.8932], ["Sr", 0.0213, 0.6413, 0.7041], ["O", 0.536, 0.3488, 0.7543], ["O", 0.6773, 0.7549, 0.7677], ["O", 0.4501, 0.5035, 0.9667], ["Sr", 0.0289, 0.2686, 0.6472], ["O", 0.2799, 0.7105, 0.9076], ["Sr", 0.4257, 0.6709, 0.9415], ["O", 0.5793, 0.8015, 0.6836], ["O", 0.9012, 0.1922, 0.8642], ["O", 0.8201, 0.1205, 0.564], ["O", 0.5684, 0.4531, 0.664], ["O", 0.7145, 0.5865, 0.8109], ["O", 0.0188, 0.0413, 0.964], ["Sr", 0.103, 0.1991, 0.8389], ["O", 0.7088, 0.2888, 0.7898], ["Ga", 0.421, 0.7098, 0.7042], ["O", 0.5498, 0.1392, 0.6766], ["Sr", 0.1722, 0.2772, 0.9482], ["Sr", 0.93, 0.6795, 0.8342], ["O", 0.1718, 0.8945, 0.7263], ["O", 0.8155, 0.2494, 0.6286], ["O", 0.4135, 0.0542, 0.7733], ["O", 0.7419, 0.827, 0.5608], ["O", 0.2376, 0.4208, 0.8568], ["Sr", 0.183, 0.7565, 0.7632], ["O", 0.3558, 0.4428, 0.9155], ["O", 0.3866, 0.5359, 0.7134], ["O", 0.6879, 0.3682, 0.5637], ["O", 0.3625, 0.7269, 0.791], ["O", 0.175, 0.5337, 0.9737], ["Sr", 0.9173, 0.9186, 0.7954], ["O", 0.6869, 0.0364, 0.8995], ["O", 0.9215, 0.071, 0.7136], ["Sr", 0.127, 0.9754, 0.8782], ["O", 0.2988, 0.154, 0.8451], ["Sr", 0.3721, 0.2072, 0.664], ["O", 0.3373, 0.1793, 0.9614], ["Sr", 0.7819, 0.5849, 0.7653], ["Sr", 0.5756, 0.6995, 0.8122], ["O", 0.6692, 0.1511, 0.7409], ["O", 0.8424, 0.6394, 0.9629], ["Sr", 0.4052, 0.5823, 0.7595], ["O", 0.0483, 0.5183, 0.5651], ["Sr", 0.7495, 0.3051, 0.8868], ["Sr", 0.5376, 0.436, 0.7106], ["O", 0.4739, 0.9712, 0.9628], ["Sr", 0.8486, 0.3209, 0.5853], ["Sr", 0.5552, 0.0839, 0.6334], ["Ga", 0.4495, 0.1656, 0.8626], ["O", 0.2843, 0.2089, 0.7063], ["O", 0.4825, 0.4758, 0.5678], ["Ga", 0.5834, 0.215, 0.7631], ["O", 0.0513, 0.7847, 0.7955], ["O", 0.5882, 0.3533, 0.8612], ["O", 0.93, 0.6664, 0.661], ["O", 0.9537, 0.3567, 0.6841], ["Sr", 0.4643, 0.455, 0.6241], ["O", 0.5143, 0.0705, 0.8423], ["O", 0.3523, 0.8532, 0.6193], ["Sr", 0.742, 0.6526, 0.5863], ["Sr", 0.23, 0.5605, 0.8248], ["O", 0.1685, 0.3543, 0.7547], ["Sr", 0.7591, 0.1422, 0.6997], ["Sr", 0.3727, 0.6954, 0.6474], ["O", 0.1471, 0.1329, 0.7914], ["O", 0.4721, 0.0118, 0.5637], ["Sr", 0.2495, 0.4793, 0.5823], ["O", 0.9725, 0.5257, 0.8925], ["O", 0.9711, 0.2593, 0.9217], ["Sr", 0.0923, 0.8538, 0.6356], ["Sr", 0.7231, 0.6995, 0.6657], ["O", 0.8568, 0.3147, 0.9758], ["Sr", 0.223, 0.8066, 0.5805], ["Ga", 0.8837, 0.1232, 0.8975], ["Sr", 0.5654, 0.9344, 0.7749], ["O", 0.933, 0.9875, 0.8976], ["O", 0.534, 0.7198, 0.8573], ["Sr", 0.4036, 0.9698, 0.7112], ["O", 0.7352, 0.9664, 0.8123], ["O", 0.2442, 0.453, 0.6284], ["Sr", 0.7071, 0.1127, 0.9437], ["O", 0.1492, 0.2597, 0.5615], ["O", 0.0431, 0.3335, 0.805], ["Sr", 0.532, 0.353, 0.8127], ["O", 0.1079, 0.0658, 0.6534], ["Sr", 0.2704, 0.9674, 0.8167], ["O", 0.7692, 0.6585, 0.7125], ["O", 0.1894, 0.9982, 0.5497], ["Sr", 0.7609, 0.1797, 0.8256], ["O", 0.4644, 0.8116, 0.7344], ["O", 0.4699, 0.2324, 0.6198], ["Sr", 0.922, 0.3332, 0.7636], ["Sr", 0.1486, 0.4463, 0.8944], ["Sr", 0.5733, 0.8691, 0.5844], ["Sr", 0.4492, 0.2211, 0.5768], ["Sr", 0.1473, 0.3328, 0.7109], ["O", 0.2809, 0.7286, 0.6886], ["Sr", 0.7858, 0.4074, 0.6588], ["Sr", 0.7701, 0.9123, 0.8594], ["O", 0.3585, 0.4454, 0.8004], ["Sr", 0.7217, 0.8361, 0.7256], ["Sr", 0.5205, 0.38, 0.9389], ["Sr", 0.8843, 0.8491, 0.9377], ["Sr", 0.3093, 0.9785, 0.9347], ["Ga", 0.1819, 0.3143, 0.7877], ["O", 0.9783, 0.5503, 0.7475], ["O", 0.3636, 0.7037, 0.5636], ["O", 0.0792, 0.8171, 0.914], ["O", 0.9663, 0.9087, 0.8408], ["Sr", 0.268, 0.1368, 0.7513], ["O", 0.995, 0.82, 0.595], ["O", 0.1699, 0.7774, 0.8595], ["O", 0.6705, 0.842, 0.9602], ["Sr", 0.9212, 0.4981, 0.9401], ["O", 0.3862, 0.0726, 0.893], ["O", 0.6955, 0.3222, 0.9283], ["Sr", 0.0637, 0.9883, 0.6975]]}, "structure_after_r2scan": {"lattice_angstrom": [[9.567, 5.524, 0.0], [-9.567, 5.524, 0.0], [0.0, 0.0, 53.165]], "sites_fractional": [["Ga", 0.0102, 0.5046, 0.531], ["Ga", 0.1683, 0.8485, 0.5235], ["Ga", 0.0172, 0.0008, 0.5233], ["Ga", 0.1601, 0.322, 0.5291], ["Ga", 0.342, 0.6774, 0.5299], ["Ga", 0.3167, 0.1477, 0.5241], ["Ga", 0.4887, 0.4903, 0.5332], ["Ga", 0.6817, 0.8337, 0.5293], ["Ga", 0.5022, 0.0057, 0.5304], ["Ga", 0.6697, 0.3349, 0.5299], ["Ga", 0.8274, 0.6586, 0.5206], ["Ga", 0.8334, 0.1605, 0.5308], ["N", 0.1714, 0.6765, 0.517], ["N", 0.3413, 0.9988, 0.5127], ["N", 0.1689, 0.171, 0.5121], ["N", 0.3292, 0.4999, 0.5182], ["N", 0.5139, 0.841, 0.5175], ["N", 0.4924, 0.3251, 0.5183], ["N", 0.6577, 0.6552, 0.5164], ["N", 0.845, 0.0007, 0.516], ["N", 0.6703, 0.1685, 0.517], ["N", 0.8388, 0.4976, 0.516], ["N", 0.9925, 0.8245, 0.5129], ["N", 0.9982, 0.3326, 0.5172], ["Ga", 0.1674, 0.6665, 0.4797], ["Ga", 0.3362, 0.0006, 0.4772], ["Ga", 0.1675, 0.1691, 0.4768], ["Ga", 0.3326, 0.4996, 0.4807], ["Ga", 0.5018, 0.8353, 0.4803], ["Ga", 0.4997, 0.3335, 0.4803], ["Ga", 0.6622, 0.6651, 0.479], ["Ga", 0.8339, 0.0011, 0.4793], ["Ga", 0.667, 0.1664, 0.4803], ["Ga", 0.8346, 0.4968, 0.4788], ["Ga", 0.9996, 0.833, 0.4765], ["Ga", 0.9992, 0.3324, 0.4803], ["N", 0.0, 0.5, 0.4669], ["N", 0.1667, 0.8333, 0.4669], ["N", 0.0, 0.0, 0.4669], ["N", 0.1667, 0.3333, 0.4669], ["N", 0.3333, 0.6667, 0.4669], ["N", 0.3333, 0.1667, 0.4669], ["N", 0.5, 0.5, 0.4669], ["N", 0.6667, 0.8333, 0.4669], ["N", 0.5, 0.0, 0.4669], ["N", 0.6667, 0.3333, 0.4669], ["N", 0.8333, 0.6667, 0.4669], ["N", 0.8333, 0.1667, 0.4669], ["Ga", 0.0, 0.5, 0.43], ["Ga", 0.1667, 0.8333, 0.43], ["Ga", 0.0, 0.0, 0.43], ["Ga", 0.1667, 0.3333, 0.43], ["Ga", 0.3333, 0.6667, 0.43], ["Ga", 0.3333, 0.1667, 0.43], ["Ga", 0.5, 0.5, 0.43], ["Ga", 0.6667, 0.8333, 0.43], ["Ga", 0.5, 0.0, 0.43], ["Ga", 0.6667, 0.3333, 0.43], ["Ga", 0.8333, 0.6667, 0.43], ["Ga", 0.8333, 0.1667, 0.43], ["N", 0.1667, 0.6667, 0.418], ["N", 0.3333, 1.0, 0.418], ["N", 0.1667, 0.1667, 0.418], ["N", 0.3333, 0.5, 0.418], ["N", 0.5, 0.8333, 0.418], ["N", 0.5, 0.3333, 0.418], ["N", 0.6667, 0.6667, 0.418], ["N", 0.8333, 1.0, 0.418], ["N", 0.6667, 0.1667, 0.418], ["N", 0.8333, 0.5, 0.418], ["N", 0.0, 0.8333, 0.418], ["N", 1.0, 0.3333, 0.418], ["Ga", 0.1667, 0.6667, 0.3812], ["Ga", 0.3333, 1.0, 0.3812], ["Ga", 0.1667, 0.1667, 0.3812], ["Ga", 0.3333, 0.5, 0.3812], ["Ga", 0.5, 0.8333, 0.3812], ["Ga", 0.5, 0.3333, 0.3812], ["Ga", 0.6667, 0.6667, 0.3812], ["Ga", 0.8333, 1.0, 0.3812], ["Ga", 0.6667, 0.1667, 0.3812], ["Ga", 0.8333, 0.5, 0.3812], ["Ga", 0.0, 0.8333, 0.3812], ["Ga", 1.0, 0.3333, 0.3812], ["N", 0.0, 0.5, 0.3692], ["N", 0.1667, 0.8333, 0.3692], ["N", 0.0, 0.0, 0.3692], ["N", 0.1667, 0.3333, 0.3692], ["N", 0.3333, 0.6667, 0.3692], ["N", 0.3333, 0.1667, 0.3692], ["N", 0.5, 0.5, 0.3692], ["N", 0.6667, 0.8333, 0.3692], ["N", 0.5, 0.0, 0.3692], ["N", 0.6667, 0.3333, 0.3692], ["N", 0.8333, 0.6667, 0.3692], ["N", 0.8333, 0.1667, 0.3692], ["Ga", 0.0, 0.5, 0.3323], ["Ga", 0.1667, 0.8333, 0.3323], ["Ga", 0.0, 0.0, 0.3323], ["Ga", 0.1667, 0.3333, 0.3323], ["Ga", 0.3333, 0.6667, 0.3323], ["Ga", 0.3333, 0.1667, 0.3323], ["Ga", 0.5, 0.5, 0.3323], ["Ga", 0.6667, 0.8333, 0.3323], ["Ga", 0.5, 0.0, 0.3323], ["Ga", 0.6667, 0.3333, 0.3323], ["Ga", 0.8333, 0.6667, 0.3323], ["Ga", 0.8333, 0.1667, 0.3323], ["N", 0.1667, 0.6667, 0.3203], ["N", 0.3333, 1.0, 0.3203], ["N", 0.1667, 0.1667, 0.3203], ["N", 0.3333, 0.5, 0.3203], ["N", 0.5, 0.8333, 0.3203], ["N", 0.5, 0.3333, 0.3203], ["N", 0.6667, 0.6667, 0.3203], ["N", 0.8333, 1.0, 0.3203], ["N", 0.6667, 0.1667, 0.3203], ["N", 0.8333, 0.5, 0.3203], ["N", 0.0, 0.8333, 0.3203], ["N", 1.0, 0.3333, 0.3203], ["H", 0.3333, 1.0, 0.3011], ["H", 0.1667, 0.1667, 0.3011], ["H", 0.3333, 0.5, 0.3011], ["H", 0.5, 0.8333, 0.3011], ["H", 0.6667, 0.6667, 0.3011], ["H", 0.6667, 0.1667, 0.3011], ["H", 0.8333, 0.5, 0.3011], ["H", 0.0, 0.8333, 0.3011], ["H", 1.0, 0.3333, 0.3011], ["Ga", 0.9953, 0.4811, 0.9993], ["Ga", 0.1602, 0.8348, 0.0065], ["Ga", 0.9998, 0.014, 0.9976], ["Ga", 0.1736, 0.3522, 0.0037], ["Ga", 0.3151, 0.6466, 0.0023], ["Ga", 0.3342, 0.1727, 0.9957], ["Ga", 0.5046, 0.5033, 0.9976], ["Ga", 0.6633, 0.8326, 0.9953], ["Ga", 0.4852, 0.9859, 0.9976], ["Ga", 0.6824, 0.3315, 0.0012], ["Ga", 0.8363, 0.6676, 0.9975], ["Ga", 0.8312, 0.1774, 0.0024], ["N", 0.1566, 0.6641, 0.0121], ["N", 0.3289, 0.003, 0.0113], ["N", 0.1717, 0.1776, 0.0107], ["N", 0.3444, 0.5025, 0.0149], ["N", 0.4888, 0.8213, 0.0102], ["N", 0.5086, 0.3337, 0.0094], ["N", 0.6711, 0.6707, 0.0103], ["N", 0.8272, 0.0034, 0.0106], ["N", 0.6523, 0.1524, 0.0126], ["N", 0.8394, 0.5043, 0.0124], ["N", 0.9968, 0.8425, 0.0115], ["N", 0.0009, 0.3292, 0.0153], ["Ga", 0.1652, 0.665, 0.0496], ["Ga", 0.3356, 0.0033, 0.0486], ["Ga", 0.1676, 0.1676, 0.0478], ["Ga", 0.3359, 0.5003, 0.0503], ["Ga", 0.5002, 0.8322, 0.0475], ["Ga", 0.5008, 0.3338, 0.0472], ["Ga", 0.6667, 0.6674, 0.0471], ["Ga", 0.8317, 0.9994, 0.0476], ["Ga", 0.6641, 0.1645, 0.0491], ["Ga", 0.8341, 0.5015, 0.0487], ["Ga", 0.9964, 0.8342, 0.0487], ["Ga", 0.9999, 0.3328, 0.0507], ["N", 0.0, 0.5, 0.0609], ["N", 0.1667, 0.8333, 0.0609], ["N", 0.0, 0.0, 0.0609], ["N", 0.1667, 0.3333, 0.0609], ["N", 0.3333, 0.6667, 0.0609], ["N", 0.3333, 0.1667, 0.0609], ["N", 0.5, 0.5, 0.0609], ["N", 0.6667, 0.8333, 0.0609], ["N", 0.5, 0.0, 0.0609], ["N", 0.6667, 0.3333, 0.0609], ["N", 0.8333, 0.6667, 0.0609], ["N", 0.8333, 0.1667, 0.0609], ["Ga", 0.0, 0.5, 0.0977], ["Ga", 0.1667, 0.8333, 0.0977], ["Ga", 0.0, 0.0, 0.0977], ["Ga", 0.1667, 0.3333, 0.0977], ["Ga", 0.3333, 0.6667, 0.0977], ["Ga", 0.3333, 0.1667, 0.0977], ["Ga", 0.5, 0.5, 0.0977], ["Ga", 0.6667, 0.8333, 0.0977], ["Ga", 0.5, 0.0, 0.0977], ["Ga", 0.6667, 0.3333, 0.0977], ["Ga", 0.8333, 0.6667, 0.0977], ["Ga", 0.8333, 0.1667, 0.0977], ["N", 0.1667, 0.6667, 0.1097], ["N", 0.3333, 1.0, 0.1097], ["N", 0.1667, 0.1667, 0.1097], ["N", 0.3333, 0.5, 0.1097], ["N", 0.5, 0.8333, 0.1097], ["N", 0.5, 0.3333, 0.1097], ["N", 0.6667, 0.6667, 0.1097], ["N", 0.8333, 1.0, 0.1097], ["N", 0.6667, 0.1667, 0.1097], ["N", 0.8333, 0.5, 0.1097], ["N", 0.0, 0.8333, 0.1097], ["N", 1.0, 0.3333, 0.1097], ["Ga", 0.1667, 0.6667, 0.1466], ["Ga", 0.3333, 1.0, 0.1466], ["Ga", 0.1667, 0.1667, 0.1466], ["Ga", 0.3333, 0.5, 0.1466], ["Ga", 0.5, 0.8333, 0.1466], ["Ga", 0.5, 0.3333, 0.1466], ["Ga", 0.6667, 0.6667, 0.1466], ["Ga", 0.8333, 1.0, 0.1466], ["Ga", 0.6667, 0.1667, 0.1466], ["Ga", 0.8333, 0.5, 0.1466], ["Ga", 0.0, 0.8333, 0.1466], ["Ga", 1.0, 0.3333, 0.1466], ["N", 0.0, 0.5, 0.1586], ["N", 0.1667, 0.8333, 0.1586], ["N", 0.0, 0.0, 0.1586], ["N", 0.1667, 0.3333, 0.1586], ["N", 0.3333, 0.6667, 0.1586], ["N", 0.3333, 0.1667, 0.1586], ["N", 0.5, 0.5, 0.1586], ["N", 0.6667, 0.8333, 0.1586], ["N", 0.5, 0.0, 0.1586], ["N", 0.6667, 0.3333, 0.1586], ["N", 0.8333, 0.6667, 0.1586], ["N", 0.8333, 0.1667, 0.1586], ["Ga", 0.0, 0.5, 0.1954], ["Ga", 0.1667, 0.8333, 0.1954], ["Ga", 0.0, 0.0, 0.1954], ["Ga", 0.1667, 0.3333, 0.1954], ["Ga", 0.3333, 0.6667, 0.1954], ["Ga", 0.3333, 0.1667, 0.1954], ["Ga", 0.5, 0.5, 0.1954], ["Ga", 0.6667, 0.8333, 0.1954], ["Ga", 0.5, 0.0, 0.1954], ["Ga", 0.6667, 0.3333, 0.1954], ["Ga", 0.8333, 0.6667, 0.1954], ["Ga", 0.8333, 0.1667, 0.1954], ["N", 0.1667, 0.6667, 0.2074], ["N", 0.3333, 1.0, 0.2074], ["N", 0.1667, 0.1667, 0.2074], ["N", 0.3333, 0.5, 0.2074], ["N", 0.5, 0.8333, 0.2074], ["N", 0.5, 0.3333, 0.2074], ["N", 0.6667, 0.6667, 0.2074], ["N", 0.8333, 1.0, 0.2074], ["N", 0.6667, 0.1667, 0.2074], ["N", 0.8333, 0.5, 0.2074], ["N", 0.0, 0.8333, 0.2074], ["N", 1.0, 0.3333, 0.2074], ["H", 0.3333, 1.0, 0.2266], ["H", 0.1667, 0.1667, 0.2266], ["H", 0.3333, 0.5, 0.2266], ["H", 0.5, 0.8333, 0.2266], ["H", 0.6667, 0.6667, 0.2266], ["H", 0.6667, 0.1667, 0.2266], ["H", 0.8333, 0.5, 0.2266], ["H", 0.0, 0.8333, 0.2266], ["H", 1.0, 0.3333, 0.2266], ["Sr", 0.4355, 0.9117, 0.8769], ["Sr", 0.4408, 0.5295, 0.8738], ["O", 0.5923, 0.7107, 0.6172], ["Sr", 0.9735, 0.0245, 0.5798], ["Ga", 0.1012, 0.7255, 0.8937], ["Sr", 0.9663, 0.6261, 0.7011], ["O", 0.5385, 0.3895, 0.7528], ["O", 0.6598, 0.7848, 0.7666], ["O", 0.4641, 0.5001, 0.9649], ["Sr", 0.9947, 0.3073, 0.651], ["O", 0.26, 0.7326, 0.9094], ["Sr", 0.4195, 0.6663, 0.9431], ["O", 0.5469, 0.8006, 0.6805], ["O", 0.8856, 0.2161, 0.8657], ["O", 0.8117, 0.1235, 0.5645], ["O", 0.5392, 0.4737, 0.6641], ["O", 0.6971, 0.6268, 0.8145], ["O", 0.0006, 0.0468, 0.9644], ["Sr", 0.0893, 0.2317, 0.841], ["O", 0.7133, 0.3607, 0.7938], ["Ga", 0.3976, 0.7333, 0.7029], ["O", 0.5299, 0.1603, 0.6776], ["Sr", 0.1474, 0.2725, 0.9459], ["Sr", 0.9182, 0.7142, 0.8348], ["O", 0.1751, 0.9524, 0.7322], ["O", 0.7879, 0.2453, 0.629], ["O", 0.4226, 0.1173, 0.7806], ["O", 0.7352, 0.8292, 0.5618], ["O", 0.221, 0.4565, 0.8577], ["Sr", 0.1566, 0.7836, 0.7631], ["O", 0.3297, 0.4575, 0.9154], ["O", 0.3608, 0.5639, 0.7151], ["O", 0.684, 0.3729, 0.5634], ["O", 0.3419, 0.756, 0.7893], ["O", 0.1761, 0.4923, 0.9769], ["Sr", 0.9018, 0.9546, 0.7951], ["O", 0.6692, 0.0508, 0.9003], ["O", 0.8981, 0.1025, 0.7105], ["Sr", 0.1106, 0.9988, 0.8793], ["O", 0.2864, 0.1859, 0.8479], ["Sr", 0.3475, 0.2204, 0.6654], ["O", 0.3188, 0.1698, 0.9615], ["Sr", 0.767, 0.6145, 0.7687], ["Sr", 0.5579, 0.7348, 0.8115], ["O", 0.6805, 0.1964, 0.7485], ["O", 0.8718, 0.6662, 0.9645], ["Sr", 0.3878, 0.6125, 0.7601], ["O", 0.0382, 0.5182, 0.565], ["Sr", 0.7283, 0.319, 0.8863], ["Sr", 0.5208, 0.4755, 0.71], ["O", 0.4593, 0.9664, 0.9639], ["Sr", 0.8374, 0.3224, 0.586], ["Sr", 0.5339, 0.0821, 0.6357], ["Ga", 0.4323, 0.2053, 0.8677], ["O", 0.2663, 0.2439, 0.7069], ["O", 0.4764, 0.4768, 0.5678], ["Ga", 0.5877, 0.2673, 0.7674], ["O", 0.0252, 0.8136, 0.7954], ["O", 0.5637, 0.3954, 0.8686], ["O", 0.8834, 0.6446, 0.6562], ["O", 0.9181, 0.3903, 0.6858], ["Sr", 0.4463, 0.4658, 0.6238], ["O", 0.5299, 0.1326, 0.8504], ["O", 0.3371, 0.858, 0.6191], ["Sr", 0.7354, 0.655, 0.5874], ["Sr", 0.22, 0.6006, 0.826], ["O", 0.1542, 0.3781, 0.7566], ["Sr", 0.7344, 0.1844, 0.7048], ["Sr", 0.3571, 0.6992, 0.6469], ["O", 0.1431, 0.1643, 0.7937], ["O", 0.4604, 0.0176, 0.5633], ["Sr", 0.2326, 0.4804, 0.5822], ["O", 0.9527, 0.5435, 0.8933], ["O", 0.9511, 0.2766, 0.923], ["Sr", 0.0809, 0.8287, 0.6371], ["Sr", 0.712, 0.7227, 0.663], ["O", 0.8348, 0.3207, 0.9776], ["Sr", 0.213, 0.8148, 0.5801], ["Ga", 0.8654, 0.1413, 0.8985], ["Sr", 0.5477, 0.9676, 0.7735], ["O", 0.9174, 0.0086, 0.8986], ["O", 0.5115, 0.7595, 0.8562], ["Sr", 0.3606, 0.9788, 0.707], ["O", 0.7183, 0.9998, 0.8121], ["O", 0.2188, 0.4556, 0.6286], ["Sr", 0.6868, 0.1188, 0.9441], ["O", 0.141, 0.2597, 0.5616], ["O", 0.0351, 0.3647, 0.8073], ["Sr", 0.5206, 0.3891, 0.8176], ["O", 0.1185, 0.0268, 0.6592], ["Sr", 0.24, 0.0152, 0.8151], ["O", 0.7682, 0.7016, 0.7082], ["O", 0.1652, 0.9961, 0.5482], ["Sr", 0.7515, 0.215, 0.8261], ["O", 0.459, 0.8572, 0.7306], ["O", 0.4883, 0.2641, 0.6213], ["Sr", 0.9161, 0.3747, 0.767], ["Sr", 0.1276, 0.4668, 0.8956], ["Sr", 0.5644, 0.8707, 0.585], ["Sr", 0.4502, 0.2345, 0.578], ["Sr", 0.1256, 0.3557, 0.7131], ["O", 0.2523, 0.7444, 0.6866], ["Sr", 0.7213, 0.4019, 0.6548], ["Sr", 0.7547, 0.9413, 0.8586], ["O", 0.3502, 0.4797, 0.8015], ["Sr", 0.7014, 0.8629, 0.7231], ["Sr", 0.4778, 0.3488, 0.9321], ["Sr", 0.8697, 0.8536, 0.938], ["Sr", 0.284, 0.9662, 0.9361], ["Ga", 0.1732, 0.3447, 0.7898], ["O", 0.9573, 0.5801, 0.7471], ["O", 0.3542, 0.7058, 0.5637], ["O", 0.0585, 0.8351, 0.9138], ["O", 0.959, 0.9468, 0.8406], ["Sr", 0.2759, 0.1845, 0.7525], ["O", 0.9885, 0.8241, 0.5952], ["O", 0.1541, 0.8014, 0.8607], ["O", 0.659, 0.8397, 0.9612], ["Sr", 0.9005, 0.498, 0.9401], ["O", 0.3636, 0.1147, 0.8983], ["O", 0.678, 0.3248, 0.929], ["Sr", 0.0439, 0.0043, 0.7015]]}, "definitions": "The barrier for holes is the channel's valence edge less the insulator's, and that for electrons is the insulator's conduction edge less the channel's. By our own rule, the glass's valence edge passes over one filled level for every 20 anions, which in oxides usually puts it 0.2 to 0.7 eV under the highest, and with nitrogen can put it further. Its conduction edge passes over up to as many empty levels that are spread over fewer than ten atoms.", "run_times": ["r²SCAN and HSE06 on the channel's crystal (4 atoms): 11 s on 16 vCPUs (Intel Xeon).", "melt, quench and vibrations of the glass with PET-MAD, 6 runs (113 atoms): 2,013 to 2,637 s each on 4 vCPUs (AMD EPYC).", "r²SCAN relaxation of the glass in the DFT code, 6 runs (113 atoms): 392 to 1,132 s each on 16 vCPUs (Intel Xeon).", "levels of the glass in the DFT code, once with HSE06 and twice with dielectric-dependent PBE0, 6 runs (113 atoms): 566 to 2,384 s each on 16 vCPUs (Intel Xeon).", "melt and quench of the insulator on the channel with PET-MAD, 10 runs (290 atoms): 1,496 to 3,274 s each on 16 vCPUs (AMD EPYC).", "r²SCAN relaxation of the stack in the DFT code, 10 runs (380 atoms): 614 to 1,552 s each on 16 vCPUs (Intel Xeon)."]}